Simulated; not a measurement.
{"formula": "SnSeS", "space_group": "P3m1", "property": "point defect", "of": {"defect": "Al on Sn's site"}, "method": {"name": "DD-RSH-CAM supercell at one k-point, with the atoms held where r²SCAN+rVV10 left them after a search in PBEsol, and corrected for its size", "program": "VASP 6.6.1, with our DFT code for the band gap and the permittivities, and pydefect 0.10.1 for the correction", "known_error": "Four deep acceptors' levels were 0.4 to 1.2 eV deeper than measured."}, "notes": ["Charges from +1 to −1 were calculated, in a supercell of 54 atoms whose images lie 11.2 Å apart. There, at one mean-value k-point, away from Γ, VASP relaxed nine defect structures with PBEsol, and then, with r²SCAN+rVV10, the best at each charge that the defect held. A relaxation stops, often at its first step in the second functional, once it is predicted to gain under 4 meV more in the first or 8 meV in the second, and that gain is counted. One that runs out of steps may have up to 50 meV left. The size correction (after Kumagai and Oba) uses a static permittivity of 6.7 to 19.0 by axis.", "VASP then ran DD-RSH-CAM on four of the defect's structures and on the perfect cell, with the atoms held. Those are the states that were stable in r²SCAN or might become so, and the hybrid hasn't tested any other charge. The valence-band top is the perfect cell's highest level, moved by r²SCAN's step from its k-point to the true top, and the gap of 1.9 eV is DD-RSH-CAM's by our DFT code. These values leave out spin–orbit coupling, which narrows the ground state's gap by 0.12 eV. DD-RSH-CAM's share of exact exchange falls from 100% at short range to 13% at long range, which is the inverse of the crystal's electronic permittivity, and is half way between at 0.4 Å.", "This Al has no valence electron left to give once the defect's charge is −1, so at +1 the further holes are on the host's atoms. Only the nearest neighbours are listed, so longer bonds may be left out.", "The remaining notes are on the crystal's structure and ground state.", "The gap in r²SCAN+rVV10 is typically 20 to 30% too narrow, by our tests.", "With spin–orbit coupling a gap in r²SCAN+rVV10 is usually too narrow, so it needn't be nearer the real one than the gap without."], "caution": "Some of these results are doubtful; see the notes after them.", "structure": {"cell": {"a": 3.744, "c": 6.097}, "sites": [["Sn", "1a", 0, 0, 0], ["Se", "1b", "1/3", "2/3", 0.2611], ["S", "1c", "2/3", "1/3", 0.7624]], "relaxed_in": "r²SCAN+rVV10", "starting_structure": "a calculated one from the Materials Project"}, "values": {"host_band_gap_eV": 1.87, "stable_charges": [1, 0, -1], "transition_levels": [{"charges": "+1/0", "above_valence_band_eV": 0.64, "below_conduction_band_eV": 1.23}, {"charges": "0/-1", "above_valence_band_eV": 0.71, "below_conduction_band_eV": 1.16}]}, "ground_state": {"method": "r²SCAN+rVV10", "program": "our DFT code", "energy_above_hull_meV_per_atom": 14, "magnetic_order": "none"}, "notes_on_the_results": {"notes": ["As the Fermi level rises through the gap, the defect's charge goes from +1 to 0, then −1. (+1/0) lies 0.64 eV above the valence-band top and 1.23 eV below the conduction-band bottom. (0/−1) lies 0.71 eV above the valence-band top and 1.16 eV below the conduction-band bottom.", "Counting from the valence-band top, the study from r²SCAN+rVV10's energies, in HSE06's gap of 1.6 eV, has (+1/0) unsettled at 0.00 eV; (0/−1) at 0.68 eV. That puts (0/−1) 0.94 eV below HSE06's conduction-band bottom. That study's energy at a charge of 0 isn't plain r²SCAN's, whose self-interaction tends to spread a carrier. The trapped hole's energy is taken from its orbital, as calculated in the same structure without that carrier.", "At a charge of −1, it has 3 S at 2.47 to 2.50 Å and 3 Se at 2.58 to 2.61 Å, where Sn had 3 S at 2.60 Å and 3 Se at 2.68 Å. At a charge of 0, with one unpaired electron and 54% of the atoms' spin on one Se, it has 3 S at 2.36 to 2.43 Å and 2 Se at 2.58 Å, where Sn had 3 S at 2.60 Å and 3 Se at 2.68 Å (of which 1 Se is now 3.17 Å away), and lies 0.3 Å off the site. At a charge of +1, it has 3 S at 2.42 to 2.49 Å and 3 Se at 2.49 to 2.63 Å, where Sn had 3 S at 2.60 Å and 3 Se at 2.68 Å, and 2 S atoms have moved 0.8 to 0.9 Å off their sites, and two S have formed a bond of 2.08 Å.", "With self-interaction taken out, the study in r²SCAN traps a hole 0.68 eV from the valence-band top, at a charge of 0. Methods can differ by half an eV or more on such a carrier, even on one structure.", "The charge 0 is stable by only 0.03 eV, which is within this method's error, so it may not be stable at all.", "The remaining notes are on the crystal's structure and ground state.", "Another structure of this formula, one from OQMD in space group Pmn2_1, lies 9 meV per atom below the crystal."]}, "run_times": {"this_property": ["Our DFT code, r²SCAN DFPT permittivity and Born charges with their ground state (3 atoms, 243 k-points, further k-points of its own for the field's response): 26 s on 4 vCPUs (Intel Xeon).", "Our DFT code, RPA@r²SCAN dielectric matrix at one q-point with its ground state (3 atoms, 9 k-points, 664 empty bands, 150 eV screening cutoff): 12 s on 4 vCPUs (Intel Xeon).", "Our DFT code, DD-RSH-CAM single point (3 atoms, 243 k-points): 24 s on 16 vCPUs (Intel Xeon).", "Our DFT code, DD-RSH-CAM's screened stand-in single point with band energies (3 atoms, 243 k-points, bands at 5 k-points): 38 s on 16 vCPUs (Intel Xeon).", "Our DFT code, r²SCAN single point, 2 runs (3 atoms): 6 s (144 k-points) and 11 s (600 k-points) on 4 vCPUs (AMD EPYC).", "Our DFT code, r²SCAN single point with band energies, 3 runs (3 atoms, 144 k-points): from 6 s (bands at 35 k-points) to 8 s (bands at 127 k-points) on 4 vCPUs (AMD EPYC), summing to 20 s.", "Our DFT code, HSE06 single point with band energies (3 atoms, 243 k-points, bands at 5 k-points): 41 s on 16 vCPUs (Intel Xeon).", "Our DFT code, r²SCAN single point with band energies (3 atoms, 288 k-points, bands at 4 k-points): 4 s on 4 vCPUs (Intel Xeon).", "Our DFT code, r²SCAN DFPT Γ-point phonons, permittivity and Born charges with their ground state (3 atoms, 243 k-points, further k-points of its own for the field's response): 44 s on 4 vCPUs (Intel Xeon).", "pydefect, finite-size charge corrections, 17 runs: 2 to 3 s each on 4 vCPUs, summing to 40 s.", "Its runs, timed or not, include those on the perfect crystal, and the semilocal search for the defect's structures."]}}